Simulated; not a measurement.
{"formula": "VBO3", "space_group": "R-3c", "property": "relaxed structure and ground state", "method": {"name": "r²SCAN", "program": "ABINIT 10.8.3", "in_general": "The crystal is relaxed with density functional theory in ABINIT, a plane-wave PAW code, using r²SCAN, a meta-GGA functional, with spin. DFT starts from a learned potential's guess (PET-MAD or PET-OMat) where that lies near the starting structure, and from the starting structure too where the guess goes far. A few collinear magnetic orders are tried wherever a moment survives, and the relaxation keeps the starting symmetry unless such an order lowers it. All this is at 0 K, for perfectly ordered crystals, without zero-point energy, spin–orbit coupling, a Hubbard U or long-range dispersion forces. ABINIT's PAW files are the JTH set, which was made with PBE.", "caveats": ["With this program's PAW files, the formation energies of some oxides, nitrides and fluorides lay 0.04 to 0.07 eV per atom from another program's in tests."]}, "structure": {"cell": {"a": 4.626, "c": 14.545}, "sites": [["V", "6b", 0, 0, 0], ["B", "6a", 0, 0, 0.25], ["O", "18e", 0.2981, 0, 0.25]], "relaxed_in": "r²SCAN", "starting_structure": "a measured one from the Crystallography Open Database", "before_relaxation": {"space_group": "R-3c", "cell": {"a": 4.62, "c": 14.509}, "sites": [["V", "6b", 0, 0, 0], ["B", "6a", 0, 0, 0.25], ["O", "18e", 0.3003, 0, 0.25]]}}, "values": {"volume_Å3_per_atom": 8.99, "density_g_per_cm3": 4.06, "formation_energy_eV_per_atom": -2.624, "band_gap_eV": 0.35, "least_direct_gap_eV": 0.42, "magnetic_order": "ferromagnetic", "net_spin_moment_μB_per_formula_unit": 2.0, "largest_atomic_spin_moment_μB": 1.6}, "measured": ["Measured at an unlisted temperature: a = 4.620 Å and c = 14.509 Å (Huppertz and Haberer, Zeitschrift für Naturforschung B 63, 713, 2008; COD 7209472). That crystal was made under high pressure. The relaxed volume is 0.5% larger. In the measured cell, the relaxed fractional coordinates put every atom within 0.01 Å of its measured place."], "notes_on_the_results": {"notes": ["Relaxed VBO₃: space group R-3c, 10 atoms in the primitive cell, 8.99 Å³ per atom, 4.06 g/cm³", "Neighbours: V has 6 O at 2.03 Å [VO₆ octahedron]. B has 3 O at 1.38 Å. O has 1 B at 1.38 Å and 2 V at 2.03 Å. The shortest V–V distance is 3.61 Å.", "Formation energy: −2.624 eV per atom, from bcc V (space group Im-3m), α-rhombohedral B (space group R-3m) and O₂ molecules.", "Magnetism: ferromagnetic, with a net moment of 2.00 μB per formula unit (μ₀M = 0.519 T). The moments within atomic spheres, whose radii are about 0.4 of each atom's shortest bond and so grow with it, are V 1.60 μB.", "This is the lowest state found from eight collinear starts. On the structure relaxed from parallel spins, rougher runs with fewer k-points give the states these energies in meV per V, by the share of V–V pairs that are opposed: parallel, 0; 1/3 at 3.61 Å and 1/3 at 5.54 Å, +4.5; 1/3 at 3.61 Å and 2/3 at 5.54 Å, +5.4; half at 3.61 Å and 1/3 at 5.54 Å, +9.7; all at 3.61 Å and none at 5.54 Å, +35. With each relaxed and with the full k-points, the best other state lies 11.2 meV per V higher. The list leaves out further states, from +10.6 up.", "Band gap (r²SCAN): 0.35 eV, indirect, from a point near k = (0, 0.24, 0.67) to Γ. Both edges belong to the majority spin. The least direct gap within one spin is 0.42 eV, at Γ. Here k is in the reciprocal axes of the conventional cell."]}, "run_times": {"this_calculation": ["The learned potential PET-OMat, first guess at the structure, which DFT may not use (10 atoms): 8 s on 4 vCPUs (AMD EPYC).", "ABINIT, r²SCAN single point, 17 runs: from 50 s (10 atoms, 108 k-points, light settings) to 32 min (40 atoms, 60 k-points, spin-polarised) on 16 vCPUs, summing to 2.6 h.", "The learned potential PET-OMat, finite-difference Hessian to precondition DFT's relaxation, 4 runs: from 9 s (10 atoms) to 20 s (40 atoms) on 4 vCPUs, summing to 50 s.", "ABINIT, r²SCAN relaxation, 4 runs (spin-polarised): from 6.9 min (10 atoms, 100 k-points, 3 steps) to 49 min (40 atoms, 64 k-points, 2 steps) on 16 vCPUs (AMD EPYC), summing to 1.7 h.", "ABINIT, r²SCAN single point with band energies (10 atoms, 256 k-points, bands at 180 k-points, spin-polarised): 5.0 min on 16 vCPUs (AMD EPYC).", "Together these used 70 vCPU-hours."]}}